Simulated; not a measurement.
{"formula": "Mg4Ta2O9", "space_group": "P-3c1", "property": "refractive index and optical absorption", "method": {"name": "r²SCAN by independent particles, moved to HSE06's gap, without excitons, local fields, phonons or spin–orbit coupling", "program": "dft", "known_error": "In our tests on 54 crystals with direct gaps over 1.2 eV, it missed the refractive index measured below the gap by 3% on average, while Abbe numbers were about a quarter too high, and absorption near the edge was often only half the measured."}, "notes": ["The onsets share the error of HSE06's gap. In our tests on 35 oxides of early transition metals to which it gave over 4 eV, HSE06's gap was always wider than the measured one, mostly an edge of absorption, by 1.0 eV on average.", "The remaining notes are on the crystal's structure and ground state.", "In a wide-gap oxide of Ti, V, Nb, Ta, Mo or W, the gap in r²SCAN is typically 0 to 15% below the measured edge of absorption, by our tests."], "caution": "Some of these results are doubtful; see the notes after them.", "structure": {"cell": {"a": 5.155, "c": 14.029}, "sites": [["Mg", "4d", "1/3", "2/3", 0.0162], ["Mg", "4d", "1/3", "2/3", 0.3094], ["Ta", "4c", 0, 0, 0.1427], ["O", "6f", 0.2885, 0, 0.25], ["O", "12g", 0.0287, 0.3467, 0.9153]], "relaxed_in": "r²SCAN", "starting_structure": "a measured one from the Crystallography Open Database"}, "values": {"refractive_index_at_long_wavelengths": 1.89, "electronic_permittivity": 3.59, "refractive_index_at_589_nm": 1.92, "refractive_index_at_589_nm_by_polarisation": {"across c": 1.94, "along c": 1.88}, "birefringence_at_long_wavelengths": 0.057, "birefringence_at_589_nm": 0.061, "abbe_number": 45, "onset_of_direct_absorption_at_1_per_μm_eV": 6.01, "onset_above_band_gap_eV": 0.03, "onset_of_direct_absorption_at_10_per_μm_eV": 6.68, "direct_absorption_at_589_nm_per_μm": 0, "efficiency_of_an_ideal_solar_cell_0.5_μm_thick_by_direct_absorption_percent": 0.0}, "ground_state": {"method": "r²SCAN", "program": "dft", "energy_above_hull_meV_per_atom": 0, "magnetic_order": "none"}, "notes_on_the_results": {"notes": ["Every transition is moved up by 1.13 eV, which makes the least direct gap 5.98 eV, as in HSE06. That is also its band gap.", "The transition across r²SCAN's least direct gap, at Γ, is allowed: its Kane energy 2|p|²/m is 1.3 eV, as a mean over polarisations (1.9 across c and 0.00 along c). That is summed over the 2 transitions within about 0.03 eV of the lowest.", "Some polarisation reaches 1 per μm at 6.00 eV, and at 6.43 eV all of them do, a spread of 0.44 eV. By axis, it is first reached at 6.00 eV across c and 6.43 eV along c.", "Up to 13 eV, the mean ε₂, smoothed, has peaks of 5.4 at 7.2 eV, 5.4 at 10.6 eV and 4.3 at 11.7 eV.", "Spin–orbit coupling, which is left out, narrows the least direct gap by 0.06 eV, and may move the onsets by as much."]}, "run_times": {"this_property": ["HSE06 single point (30 atoms, 36 k-points): 47 s on 16 vCPUs (Intel Xeon).", "r²SCAN single point with independent-particle optics, 2 runs (30 atoms, 72 k-points): 14 s (1 k-point for the optics, 71 empty bands) and 13 min (97 empty bands) on 4 vCPUs (AMD EPYC).", "Together these used 64 vCPU-minutes."]}}